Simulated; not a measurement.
{"material": "amorphous Si₂N₂O", "defect": "Pd in place of Si", "method": "These results are calculated by density functional theory, in the hybrid HSE06 unless a key names another functional. The film is modelled by 6 periodic cells, with no surface, which were chosen from 32 for a low energy, a wide gap and few dangling bonds. First the learned potential PET-MAD-S 1.6 quenched 1 from the melt at about 60 K/ps, with springs to keep hot anions from pairing; learned NEP potentials quenched 5 from the melt at about 4 K/ps and a chosen density, with springs against gas molecules, and the learned PET-MAD-S 1.6 annealed those. r²SCAN then aged each by keeping whichever of over 100 local disturbances lowered it, and r²SCAN+rVV10 relaxed it to zero stress. Plain r²SCAN then relaxed its atoms once more. Each site is a random Si atom of a cell. The film only relaxes about the defect, and isn't melted or annealed with it, so an impurity that was there during growth may be bonded otherwise. Our plane-wave PAW DFT code relaxed each charge at fixed volume and spin, first in r²SCAN (500 eV) from distorted starts and from the neighbouring charges' structures, and then in HSE06 (450 eV) from the best of those, at the k-point (¼, ¼, ¼), with Γ too for the band edges. Spin–orbit coupling and zero-point motion are left out. Charged cells have Kumagai and Oba's correction, and vertical levels that of Gake et al., both in our own code, with the film's dielectric constants from perturbation theory in r²SCAN, at Γ in one to three of its cells.", "known_error": "In our tests, mostly on vacancies, H and main-group guests in oxides and nitrides, a site's thermodynamic level in HSE06 moved by 0.05 eV in VASP at the same structures (root mean square), by 0.2 in a cell four times as large, and by 0.2 with 60% more starts, which moved a mean of six sites by 0.1. Most hardly moved, and a few by 1 eV or more. Those starts moved HSE06's vertical levels by 0.4 eV, and formation energies in both HSE06 and r²SCAN by 0.2, apart from two sites in Si₃N₄. Where we compared them, HSE06's gaps of such cells lay from about 1.5 eV under measured ones (SiO₂ and AlN) to about 1 over (Nb₂O₅), so whether a level near an edge is in a real film's gap isn't settled.", "check_against_measurements": "We found no measured level of an identified defect in an amorphous nitride. In HSE06, eleven vertical levels in amorphous oxides were 0.9 eV from measured absorption, photoemission and detrapping energies (root mean square), which misses our bar of 0.6, though an absorption also has the attraction that these leave out. The error in a change was 1.2 eV, against 2.1 for predicting none. HSE06's thermodynamic levels in two silicate glasses failed against redox potentials in melts: under 80% of pairs were in order, and changes were worse than predicting none. A melt compensates each charge and these cells don't, and the errors follow the defect's charge, by about 1 eV for each unit.", "definitions": "A level is the Fermi level at which two relaxed charges are equal in energy, whatever barrier lies between them. A vertical level keeps the atoms of its first charge, and has no attraction between electron and hole. Each method's edges are its own highest filled and lowest empty levels of the same cell with nothing added. They can be tail states, and they and the film's own traps can lie on the miscoordinated atoms that a fast quench leaves. U is the level at which a charge gains an electron less that at which it loses one. It is given only at sites where every carrier is on or beside the defect, and the spin on the Pd changes in both steps with no bond between anions made or broken, so its mean needn't be the difference of the mean levels. A carrier counts as spread if under about half of it lies in a sphere of 15 atoms' volume. So small a cell can't hold a shallow, hydrogen-like state. A state with no unpaired electron is spin-restricted. Each method has its own state of each charge, which is the lowest that it found, except that one with a spread carrier has to be 0.7 eV lower to count, and one with a carrier trapped elsewhere 0.5 eV. Charges that weren't tried can be lower, as the film itself can trap further carriers. A bond is any contact within 0.45 Å of the covalent radii's sum that no third atom bridges at over 80°. Formation energies have the Fermi level at the method's own valence edge, and exchange atoms with fcc Pd and Si. They leave out what the glass itself gained, where undoing the defect shows a gain. If the Pd held all the change, its formal valence would be the charge plus 4. An atom's spin or share is that in its Voronoi cell.", "charges_tried": ["+1", "0", "−1", "−2"], "charges_left_out_as_too_large_for_the_cell": ["−3", "−4"], "site": "6 of 6", "place_angstrom": [2.38, 5.04, 5.22], "bonds_of_the_Si_that_was_there_in_r2scan": "N at 1.71, N at 1.71, N at 1.73, O at 1.75 Å", "the_host_cells_atoms_by_number_of_bonds_in_r2scan": {"N": {"3": 44}, "O": {"2": 20, "3": 2}, "Si": {"4": 42, "5": 2}}, "structure_before_relaxing_made_from_the_r2scan_host": {"lattice_angstrom": [[10.602, 0.083, -0.054], [0.084, 11.062, -0.032], [-0.054, -0.032, 10.816]], "positions_angstrom": {"N1": [1.18, 4.73, 6.43], "N2": [1.58, 5.72, 3.87], "N3": [7.95, 3.45, 2.6], "N4": [6.39, 2.63, 0.89], "N5": [0.71, 10.54, 4.69], "N6": [7.68, 6.04, 6.36], "N7": [5.09, 1.87, 3.32], "N8": [0.5, 0.35, 10.41], "N9": [1.75, 10.67, 7.6], "N10": [3.73, 3.99, 5.15], "N11": [10.57, 3.55, 3.62], "N12": [10.17, 7.51, 6.52], "N13": [0.47, 1.92, 6.33], "N14": [1.13, 6.64, 10.46], "N15": [5.77, 1.3, 9.47], "N16": [9.42, 2.08, 1.14], "N17": [5.32, 9.5, 9.59], "N18": [10.58, 5.58, 1.64], "N19": [3.13, 9.51, 5.32], "N20": [6.38, 7.42, 2.72], "N21": [7.07, 0.59, 7.64], "N22": [2.62, 10.17, 10.61], "N23": [6.09, 7.38, 8.45], "N24": [8.04, 8.15, 4.47], "N25": [5.72, 9.97, 3.44], "N26": [0.22, 8.9, 9.09], "N27": [7.38, 8.5, 0.16], "N28": [8.34, 10.9, 10.56], "N29": [8.08, 9.09, 7.98], "N30": [3.73, 8.57, 7.42], "N31": [8.54, 4.3, 10.58], "N32": [3.04, 10.73, 2.77], "N33": [9.77, 10.49, 6.89], "N34": [2.86, 6.34, 1.61], "N35": [1.71, 4.02, 0.22], "N36": [4.87, 0.29, 1.04], "N37": [4.46, 8.61, 1.33], "N38": [9.27, 6.07, 4.09], "N39": [8.59, 10.11, 2.65], "N40": [3.58, 7.42, 9.87], "N41": [3.68, 2.65, 10.72], "N42": [8.71, 1.93, 9.42], "N43": [9.44, 1.37, 3.97], "N44": [8.12, 6.32, 1.61], "O45": [0.46, 10.69, 2.09], "O46": [4.87, 2.58, 7.28], "O47": [5.35, 7.4, 5.78], "O48": [2.03, 2.79, 8.4], "O49": [5.41, 4.29, 3.02], "O50": [7.57, 10.56, 5.29], "O51": [3.0, 5.02, 9.05], "O52": [4.33, 0.14, 7.2], "O53": [5.16, 5.25, 7.16], "O54": [7.67, 3.92, 7.96], "O55": [6.46, 3.69, 5.6], "O56": [5.51, 6.3, 0.45], "O57": [1.63, 7.01, 8.02], "O58": [2.65, 6.65, 5.86], "O59": [9.03, 3.58, 5.77], "O60": [1.61, 8.43, 3.27], "O61": [1.81, 1.58, 1.53], "O62": [2.93, 3.52, 2.62], "O63": [3.9, 7.56, 3.81], "O64": [10.26, 3.92, 8.35], "O65": [10.0, 8.79, 0.72], "O66": [9.3, 6.73, 10.06], "Si67": [0.99, 6.46, 6.71], "Si68": [0.83, 3.27, 7.41], "Si69": [1.46, 5.56, 0.87], "Si70": [4.6, 0.22, 2.77], "Si71": [0.49, 0.11, 6.39], "Si72": [4.19, 3.35, 3.59], "Si73": [10.58, 5.25, 3.33], "Si74": [7.97, 6.9, 3.22], "Si75": [5.02, 3.87, 6.34], "Si76": [5.09, 8.48, 2.91], "Si77": [1.33, 10.3, 9.33], "Si78": [4.08, 7.1, 0.64], "Si79": [2.56, 2.9, 1.18], "Si80": [10.09, 2.6, 5.0], "Si81": [8.82, 3.58, 9.04], "Si82": [7.42, 0.81, 9.34], "Si83": [8.55, 9.61, 0.88], "Si84": [2.66, 3.58, 9.68], "Si85": [7.76, 4.31, 6.38], "Si86": [2.15, 9.88, 3.95], "Si87": [10.47, 7.86, 10.28], "Si88": [4.6, 8.18, 8.77], "Si89": [8.03, 3.11, 0.84], "Si90": [3.24, 10.12, 6.94], "Si91": [9.8, 8.94, 7.67], "Si92": [5.43, 1.14, 7.81], "Si93": [4.38, 9.95, 0.17], "Si94": [8.05, 10.49, 6.83], "Si95": [1.72, 11.09, 1.07], "Si96": [9.41, 2.57, 2.75], "Si97": [3.81, 7.97, 5.78], "Si98": [6.9, 8.67, 9.28], "Si99": [6.31, 2.99, 2.57], "Si100": [2.34, 6.48, 9.31], "Si101": [8.84, 7.02, 5.48], "Si102": [10.1, 10.91, 3.35], "Si103": [6.14, 6.57, 6.96], "Si104": [2.43, 7.05, 3.11], "Si105": [5.16, 1.74, 0.12], "Si106": [7.42, 9.69, 3.92], "Si107": [9.22, 5.72, 0.52], "Si108": [6.75, 7.16, 1.07], "Si109": [9.57, 1.02, 10.62], "Pd110": [2.38, 5.04, 5.22]}}, "gap_in_hse06_ev": 4.62, "gap_in_r2scan_ev": 3.67, "levels": [{"charges": "+1/0", "above_valence_edge_in_hse06_ev": 0.22, "below_conduction_edge_in_hse06_ev": 4.4, "above_valence_edge_in_r2scan_ev": -0.15, "notes_on_hse06": ["Here a carrier lies mainly on the film's atoms beyond the defect's first neighbours at charge +1 and 0, in a trap that the film has anyway or that the defect made."]}, {"charges": "0/−1", "above_valence_edge_in_hse06_ev": 1.38, "below_conduction_edge_in_hse06_ev": 3.24, "above_valence_edge_in_r2scan_ev": 0.82, "notes_on_hse06": ["Here a carrier lies mainly on the film's atoms beyond the defect's first neighbours at charge 0, in a trap that the film has anyway or that the defect made."]}, {"charges": "−1/−2", "above_valence_edge_in_hse06_ev": 1.87, "below_conduction_edge_in_hse06_ev": 2.75, "above_valence_edge_in_r2scan_ev": 1.42}], "vertical_levels": [{"from_charge": "−1", "to_charge": "−2", "above_valence_edge_in_hse06_ev": 2.85, "below_conduction_edge_in_hse06_ev": 1.77}, {"from_charge": "−2", "to_charge": "−1", "above_valence_edge_in_hse06_ev": 0.77, "below_conduction_edge_in_hse06_ev": 3.85}], "states_in_hse06": [{"charge": "+1", "unpaired_electrons": 1, "carriers": "some trapped elsewhere in the film", "lowest_of_the_charges_tried_at_fermi_levels": "below 0.22 eV", "formation_energy_in_r2scan_ev": 5.61, "correction_included_in_hse06_ev": 0.37, "bonds_of_the_added_Pd": "N at 1.97, N at 1.99, N at 2.04, N at 2.13, O at 2.19 Å", "atoms_with_most_spin": [{"atom": "N32", "spin": 0.77, "from_the_added_atom_angstrom": 4.5, "bonds": "Si at 1.71, Si at 1.73 Å"}, {"atom": "N19", "spin": 0.13, "from_the_added_atom_angstrom": 5.6, "bonds": "Si at 1.70, Si at 1.71, Si at 1.74 Å"}], "other_minima": [{"uncorrected_energy_over_this_in_hse06_ev": 0.02, "unpaired_electrons": 3}, {"uncorrected_energy_over_this_in_hse06_ev": 0.18, "unpaired_electrons": 3}, {"uncorrected_energy_over_this_in_hse06_ev": 0.22, "unpaired_electrons": 1}], "unpaired_electrons_tried_in_either_method": [1, 3, 5], "starts": {"HSE06": 6, "r²SCAN": 17}, "largest_force_ev_per_angstrom": 0.018, "relaxed_positions_of_atoms_that_moved_over_0.15_angstrom": {"N1": [1.17, 4.55, 6.3], "N2": [1.19, 5.84, 4.1], "N3": [8.13, 3.47, 2.5], "N7": [5.38, 1.86, 3.33], "N8": [0.42, 0.33, 10.22], "N10": [3.78, 3.69, 5.18], "N12": [10.21, 7.44, 6.39], "N16": [9.59, 2.05, 1.1], "N19": [3.25, 9.63, 5.36], "N25": [5.87, 9.98, 3.4], "N26": [0.3, 8.78, 8.99], "N32": [3.32, 10.93, 3.29], "N34": [2.74, 6.39, 1.82], "N35": [1.76, 3.99, 0.38], "N37": [4.33, 8.69, 1.37], "N38": [9.0, 5.95, 4.09], "N40": [3.43, 7.46, 9.9], "N42": [8.58, 1.99, 9.53], "O45": [0.62, 10.67, 2.06], "O46": [4.93, 2.63, 7.44], "O51": [3.09, 5.0, 9.19], "O56": [5.36, 6.38, 0.46], "O57": [1.65, 6.64, 7.81], "O58": [2.56, 6.99, 5.53], "O61": [1.99, 1.44, 1.52], "O62": [3.04, 3.36, 2.78], "Si67": [1.16, 6.34, 6.29], "Si70": [4.85, 0.27, 2.84], "Si72": [4.44, 3.26, 3.67], "Si73": [10.33, 5.32, 3.32], "Si78": [3.91, 7.16, 0.72], "Si89": [8.16, 3.04, 0.72], "Si91": [9.85, 8.79, 7.57], "Si95": [1.53, 11.16, 0.77], "Si96": [9.54, 2.56, 2.68], "Si99": [6.49, 3.02, 2.53], "Si104": [2.43, 7.06, 3.45], "Pd110": [1.94, 3.99, 4.56]}}, {"charge": "0", "unpaired_electrons": 2, "carriers": "some trapped elsewhere in the film", "lowest_of_the_charges_tried_at_fermi_levels": "above 0.22 eV and below 1.38 eV", "formation_energy_in_r2scan_ev": 5.45, "bonds_of_the_added_Pd": "N at 1.99, N at 1.99, N at 2.17, O at 2.17, N at 2.27 Å", "atoms_with_most_spin": [{"atom": "N32", "spin": 0.77, "from_the_added_atom_angstrom": 4.4, "bonds": "Si at 1.71, Si at 1.72 Å"}, {"atom": "Pd110", "spin": 0.47}, {"atom": "N2", "spin": 0.32, "from_the_added_atom_angstrom": 2.3, "bonds": "Si at 1.73, Si at 1.81, Si at 2.06, Pd at 2.27 Å"}, {"atom": "N19", "spin": 0.13, "from_the_added_atom_angstrom": 5.5, "bonds": "Si at 1.70, Si at 1.70, Si at 1.75 Å"}], "other_minima": [{"uncorrected_energy_over_this_in_hse06_ev": 0.89, "unpaired_electrons": 0, "carriers": "on or beside the defect"}], "unpaired_electrons_tried_in_either_method": [0, 2, 4], "starts": {"HSE06": 3, "r²SCAN": 18}, "largest_force_ev_per_angstrom": 0.013, "relaxed_positions_of_atoms_that_moved_over_0.15_angstrom": {"N1": [1.18, 4.52, 6.29], "N2": [1.11, 5.99, 4.16], "N3": [8.11, 3.47, 2.48], "N7": [5.41, 1.86, 3.31], "N8": [0.4, 0.33, 10.22], "N10": [3.83, 3.66, 5.19], "N12": [10.2, 7.43, 6.37], "N16": [9.57, 2.05, 1.1], "N19": [3.26, 9.66, 5.36], "N25": [5.87, 9.98, 3.38], "N26": [0.29, 8.77, 8.99], "N32": [3.33, 10.98, 3.3], "N34": [2.7, 6.42, 1.84], "N35": [1.77, 4.01, 0.39], "N37": [4.32, 8.7, 1.36], "N38": [8.95, 5.92, 4.09], "N40": [3.39, 7.46, 9.88], "N42": [8.58, 1.98, 9.52], "O45": [0.61, 10.69, 2.05], "O46": [4.97, 2.65, 7.47], "O56": [5.33, 6.39, 0.45], "O57": [1.65, 6.62, 7.74], "O58": [2.59, 7.01, 5.5], "O60": [1.7, 8.57, 3.35], "O61": [1.98, 1.44, 1.49], "O62": [3.06, 3.33, 2.78], "O63": [3.97, 7.72, 3.84], "Si67": [1.16, 6.3, 6.19], "Si70": [4.86, 0.28, 2.84], "Si72": [4.45, 3.25, 3.69], "Si73": [10.34, 5.34, 3.34], "Si74": [7.82, 6.87, 3.18], "Si77": [1.3, 10.21, 9.21], "Si78": [3.88, 7.17, 0.71], "Si86": [2.2, 9.96, 4.07], "Si89": [8.15, 3.04, 0.72], "Si91": [9.84, 8.77, 7.55], "Si95": [1.52, 11.17, 0.76], "Si99": [6.48, 3.02, 2.51], "Si100": [2.26, 6.41, 9.18], "Si104": [2.38, 7.09, 3.49], "Pd110": [1.96, 3.92, 4.56]}}, {"charge": "−1", "unpaired_electrons": 1, "carriers": "on or beside the defect", "lowest_of_the_charges_tried_at_fermi_levels": "above 1.38 eV and below 1.87 eV", "formation_energy_in_r2scan_ev": 6.27, "correction_included_in_hse06_ev": 0.09, "bonds_of_the_added_Pd": "N at 1.98, N at 2.00, O at 2.16, N at 2.19, N at 2.22 Å", "atoms_with_most_spin": [{"atom": "Pd110", "spin": 0.48}, {"atom": "N2", "spin": 0.3, "from_the_added_atom_angstrom": 2.2, "bonds": "Si at 1.72, Si at 1.80, Si at 2.08, Pd at 2.22 Å"}, {"atom": "N10", "spin": 0.1, "from_the_added_atom_angstrom": 2.0, "bonds": "Si at 1.67, Si at 1.69, Pd at 2.00 Å"}], "unpaired_electrons_tried_in_either_method": [1, 3], "starts": {"HSE06": 1, "r²SCAN": 16}, "largest_force_ev_per_angstrom": 0.039, "relaxed_positions_of_atoms_that_moved_over_0.15_angstrom": {"N1": [1.17, 4.55, 6.31], "N2": [1.1, 5.97, 4.15], "N7": [5.23, 1.82, 3.26], "N10": [3.79, 3.62, 5.22], "N12": [10.18, 7.45, 6.37], "N19": [3.25, 9.73, 5.32], "N34": [2.69, 6.45, 1.82], "N35": [1.78, 4.08, 0.35], "N38": [8.95, 5.96, 4.08], "N40": [3.42, 7.45, 9.85], "O46": [4.96, 2.64, 7.48], "O56": [5.33, 6.34, 0.45], "O57": [1.63, 6.66, 7.74], "O58": [2.56, 7.04, 5.5], "O60": [1.61, 8.55, 3.39], "O62": [3.0, 3.44, 2.77], "O63": [3.92, 7.74, 3.81], "Si67": [1.14, 6.34, 6.19], "Si72": [4.37, 3.25, 3.69], "Si73": [10.32, 5.34, 3.34], "Si74": [7.8, 6.89, 3.18], "Si78": [3.89, 7.15, 0.68], "Si91": [9.85, 8.8, 7.57], "Si97": [3.82, 8.12, 5.74], "Si100": [2.26, 6.43, 9.17], "Si104": [2.34, 7.1, 3.48], "Pd110": [1.93, 3.95, 4.58]}}, {"charge": "−2", "unpaired_electrons": 0, "carriers": "on or beside the defect", "lowest_of_the_charges_tried_at_fermi_levels": "above 1.87 eV", "formation_energy_in_r2scan_ev": 7.69, "correction_included_in_hse06_ev": 0.77, "bonds_of_the_added_Pd": "N at 2.00, N at 2.04, N at 2.05, O at 2.28 Å", "unpaired_electrons_tried_in_either_method": [0, 2], "starts": {"HSE06": 1, "r²SCAN": 13}, "largest_force_ev_per_angstrom": 0.03, "relaxed_positions_of_atoms_that_moved_over_0.15_angstrom": {"N2": [1.07, 6.0, 4.16], "N7": [5.25, 1.76, 3.23], "N10": [3.83, 3.28, 5.32], "N19": [3.26, 9.79, 5.32], "N34": [2.68, 6.48, 1.82], "N35": [1.81, 4.11, 0.36], "N38": [8.96, 5.94, 4.07], "N40": [3.42, 7.46, 9.86], "O46": [5.05, 2.7, 7.63], "O49": [5.46, 4.18, 3.17], "O52": [4.31, 0.28, 7.3], "O53": [5.05, 5.25, 7.01], "O55": [6.5, 3.59, 5.71], "O56": [5.32, 6.33, 0.44], "O57": [1.64, 6.82, 7.78], "O58": [2.49, 7.17, 5.51], "O60": [1.59, 8.59, 3.38], "O62": [3.05, 3.47, 2.78], "O63": [3.9, 7.76, 3.82], "Si67": [1.12, 6.41, 6.25], "Si72": [4.35, 3.12, 3.76], "Si73": [10.36, 5.29, 3.35], "Si74": [7.81, 6.85, 3.18], "Si78": [3.89, 7.15, 0.69], "Si97": [3.8, 8.17, 5.73], "Si100": [2.25, 6.46, 9.18], "Si104": [2.29, 7.13, 3.5], "Pd110": [2.25, 4.41, 4.7]}}]}